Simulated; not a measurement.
{"formula": "WMoTe2Se2", "space_group": "P3m1", "property": "band gap", "method": {"name": "HSE06, without phonons or spin–orbit coupling, but for the values that name the coupling", "program": "dft", "known_error": "In our tests on 27 semiconductors to which it gave under 1 eV, HSE06 missed the measured gap by 0.2 eV on average."}, "notes": ["The change that spin–orbit coupling makes to the gap is from HSE06 made self-consistent with it.", "The gap with the coupling is the one to compare with measurement.", "In our tests on 16 gaps under 4 eV, HSE06 with the coupling was 0.2 eV narrower than measured on average, and it can be 1 eV narrower in an ionic crystal.", "The remaining notes are on the crystal's structure and ground state.", "The ground state's two gaps alone don't show whether spin–orbit coupling has inverted the bands."], "caution": "Some of these results are doubtful; see the notes after them.", "values": {"band_gap_eV": 0.63, "gap_type": "direct", "valence_top_at": "K", "conduction_bottom_at": "K", "least_direct_gap_eV": 0.63, "band_gap_with_spin_orbit_eV": 0.33, "least_direct_gap_with_spin_orbit_eV": 0.33}, "structure": {"cell": {"a": 3.415, "c": 27.367}, "sites": [["W", "1a", 0, 0, 0], ["W", "1b", "1/3", "2/3", 0.2503], ["Mo", "1a", 0, 0, 0.4864], ["Mo", "1b", "1/3", "2/3", 0.7358], ["Te", "1a", 0, 0, 0.6685], ["Te", "1a", 0, 0, 0.8032], ["Te", "1b", "1/3", "2/3", 0.0676], ["Te", "1b", "1/3", "2/3", 0.9324], ["Se", "1a", 0, 0, 0.1909], ["Se", "1a", 0, 0, 0.3097], ["Se", "1b", "1/3", "2/3", 0.4272], ["Se", "1b", "1/3", "2/3", 0.5457]], "relaxed_in": "r²SCAN+rVV10", "starting_structure": "a calculated one from the Alexandria database"}, "ground_state": {"method": "r²SCAN+rVV10", "program": "dft", "energy_above_hull_meV_per_atom": 53, "band_gap_eV": 0.4, "band_gap_with_spin_orbit_eV": 0.18, "magnetic_order": "none"}, "notes_on_the_results": {"notes": ["In so narrow a gap the coupling may have inverted the bands, which this calculation doesn't check.", "The remaining notes are on the crystal's structure and ground state.", "Another structure of this formula, one from the Materials Project in space group P-3m1, lies 19 meV per atom below the crystal."]}, "run_times": {"this_property": ["HSE06 single point with band energies, 2 runs (12 atoms): 94 s (49 k-points, bands at 6 k-points) and 2.4 min (64 k-points, bands at 5 k-points) on 16 vCPUs (Intel Xeon).", "HSE06 single point, 2 runs (12 atoms): 37 s (64 k-points) and 42 s (49 k-points) on 16 vCPUs (Intel Xeon).", "HSE06+SOC single point with band energies, 2 runs (12 atoms, 49 k-points): 5.8 min (bands at 1 k-point) and 8.2 min (bands at 4 k-points) on 32 vCPUs (Intel Xeon).", "Together these used 8.9 vCPU-hours."]}}